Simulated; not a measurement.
{"material": "amorphous Lu₀.₆Hf₀.₄O₁.₇ on GaN", "family": "amorphous insulators on GaN and silicon carbide", "design": {"channel": "GaN", "host": "Lu", "guest": "Hf", "share": 0.4, "nitrogen": 0}, "what": "one periodic stack of amorphous Lu₀.₆Hf₀.₄O₁.₇ and GaN(0001), with two interfaces", "formula": "Ga120Hf16Lu24H18N120O77", "method": "Quenched from the melt with the learned potential PET-MAD, and partly relaxed in r²SCAN with the channel's inner planes held. The barriers use this stack's line-up, HSE06 edges for the channel, and dielectric-dependent PBE0 edges for the vibrating glass. The channel is two mirrored halves, whose backs are capped with hydrogen and face each other across a gap.", "check_against_measurements": {"summary": "Barriers for holes were compared with 18 photoemission values from three groups, mostly of simple oxides on GaN. A change of insulator within one group's values was 0.63 eV off, against 1.03 eV for predicting no change, but among the metal oxides alone it was hardly better than predicting no change. Barriers for electrons failed the same check (1.6 eV off, no better than no change), and oxynitrides, the interface's own dipole and the other properties are unchecked.", "properties": {"barrier for holes": {"bar": "missed, with an error in a change of 0.63 eV, where 0.5 was allowed and predicting no change gives 1.03", "least_change_taken_as_resolved": "0.65 eV"}}, "failed": {"barrier for electrons": "an error in a change of 1.63 eV, against a bar of 0.50 and 1.60 for predicting no change"}}, "known_limit": "Against 12 measured cases on GaN and SiC, ten of this method's conduction edges were within about 0.8 eV, as often high as low. MgO's was about 3 eV too low, and that of an oxide of Al and Ti 1.5 eV too high. So a change in the barrier for electrons between insulators was no better than predicting none.", "caveats": ["By our own rule, a cell is partly crystallised if its cations' strongest Bragg peak is over half a perfect crystal's. Glassy ones have 0.15 to 0.4 of it, and some lie between.", "The hybrid's gaps of these glasses can miss those of real films by about 2 eV either way. Silica's is 9.9 eV against a measured 8.9 (Afanas'ev and Stesmans, 2000), and MgO's barriers on GaN are 2.3 eV for holes and 0.1 for electrons, against a measured 1.2 and 2.8 (Supardan and colleagues, 2019)."], "quench_ps": 13.8, "partly_crystallised": false, "strongest_bragg_peak_of_the_cations": 0.19, "barriers_ev": {"electrons": 1.879, "holes": 0.971}, "r2scan_gap_at_one_k_point_ev": 2.291, "largest_force_left_ev_angstrom": 0.132, "structure_from_learned_potential": {"lattice_angstrom": [[9.567, 5.524, 0.0], [-9.567, 5.524, 0.0], [0.0, 0.0, 45.324]], "sites_fractional": [["Ga", 0.9963, 0.499, 0.6204], ["Ga", 0.1609, 0.8339, 0.6184], ["Ga", 0.9998, 0.0012, 0.6212], ["Ga", 0.1655, 0.3344, 0.6109], ["Ga", 0.3305, 0.6691, 0.6165], ["Ga", 0.3316, 0.1649, 0.619], ["Ga", 0.5028, 0.4996, 0.6189], ["Ga", 0.6591, 0.8239, 0.6193], ["Ga", 0.4955, 0.996, 0.6188], ["Ga", 0.6618, 0.3314, 0.6193], ["Ga", 0.8325, 0.6668, 0.6181], ["Ga", 0.8282, 0.1626, 0.6192], ["N", 0.16, 0.6644, 0.6047], ["N", 0.3306, 0.9989, 0.6047], ["N", 0.165, 0.1663, 0.6048], ["N", 0.3346, 0.5006, 0.6046], ["N", 0.4984, 0.8332, 0.6036], ["N", 0.4968, 0.3315, 0.6049], ["N", 0.6654, 0.6642, 0.6038], ["N", 0.8303, 0.996, 0.6066], ["N", 0.6629, 0.1652, 0.605], ["N", 0.8299, 0.4973, 0.6051], ["N", 0.9964, 0.8362, 0.6045], ["N", 0.9962, 0.3308, 0.6049], ["Ga", 0.1651, 0.6664, 0.5617], ["Ga", 0.3333, 0.9996, 0.5617], ["Ga", 0.1663, 0.1642, 0.561], ["Ga", 0.3357, 0.5018, 0.5607], ["Ga", 0.5008, 0.8343, 0.5612], ["Ga", 0.5, 0.3332, 0.5618], ["Ga", 0.667, 0.6669, 0.5613], ["Ga", 0.8331, 0.999, 0.5627], ["Ga", 0.6658, 0.1665, 0.5619], ["Ga", 0.8327, 0.4996, 0.562], ["Ga", 0.9994, 0.8338, 0.5617], ["Ga", 0.9974, 0.3332, 0.561], ["N", 0.0, 0.5, 0.5476], ["N", 0.1667, 0.8333, 0.5476], ["N", 0.0, 0.0, 0.5476], ["N", 0.1667, 0.3333, 0.5476], ["N", 0.3333, 0.6667, 0.5476], ["N", 0.3333, 0.1667, 0.5476], ["N", 0.5, 0.5, 0.5476], ["N", 0.6667, 0.8333, 0.5476], ["N", 0.5, 0.0, 0.5476], ["N", 0.6667, 0.3333, 0.5476], ["N", 0.8333, 0.6667, 0.5476], ["N", 0.8333, 0.1667, 0.5476], ["Ga", 0.0, 0.5, 0.5044], ["Ga", 0.1667, 0.8333, 0.5044], ["Ga", 0.0, 0.0, 0.5044], ["Ga", 0.1667, 0.3333, 0.5044], ["Ga", 0.3333, 0.6667, 0.5044], ["Ga", 0.3333, 0.1667, 0.5044], ["Ga", 0.5, 0.5, 0.5044], ["Ga", 0.6667, 0.8333, 0.5044], ["Ga", 0.5, 0.0, 0.5044], ["Ga", 0.6667, 0.3333, 0.5044], ["Ga", 0.8333, 0.6667, 0.5044], ["Ga", 0.8333, 0.1667, 0.5044], ["N", 0.1667, 0.6667, 0.4903], ["N", 0.3333, 1.0, 0.4903], ["N", 0.1667, 0.1667, 0.4903], ["N", 0.3333, 0.5, 0.4903], ["N", 0.5, 0.8333, 0.4903], ["N", 0.5, 0.3333, 0.4903], ["N", 0.6667, 0.6667, 0.4903], ["N", 0.8333, 1.0, 0.4903], ["N", 0.6667, 0.1667, 0.4903], ["N", 0.8333, 0.5, 0.4903], ["N", 0.0, 0.8333, 0.4903], ["N", 1.0, 0.3333, 0.4903], ["Ga", 0.1667, 0.6667, 0.4471], ["Ga", 0.3333, 1.0, 0.4471], ["Ga", 0.1667, 0.1667, 0.4471], ["Ga", 0.3333, 0.5, 0.4471], ["Ga", 0.5, 0.8333, 0.4471], ["Ga", 0.5, 0.3333, 0.4471], ["Ga", 0.6667, 0.6667, 0.4471], ["Ga", 0.8333, 1.0, 0.4471], ["Ga", 0.6667, 0.1667, 0.4471], ["Ga", 0.8333, 0.5, 0.4471], ["Ga", 0.0, 0.8333, 0.4471], ["Ga", 1.0, 0.3333, 0.4471], ["N", 0.0, 0.5, 0.433], ["N", 0.1667, 0.8333, 0.433], ["N", 0.0, 0.0, 0.433], ["N", 0.1667, 0.3333, 0.433], ["N", 0.3333, 0.6667, 0.433], ["N", 0.3333, 0.1667, 0.433], ["N", 0.5, 0.5, 0.433], ["N", 0.6667, 0.8333, 0.433], ["N", 0.5, 0.0, 0.433], ["N", 0.6667, 0.3333, 0.433], ["N", 0.8333, 0.6667, 0.433], ["N", 0.8333, 0.1667, 0.433], ["Ga", 0.0, 0.5, 0.3898], ["Ga", 0.1667, 0.8333, 0.3898], ["Ga", 0.0, 0.0, 0.3898], ["Ga", 0.1667, 0.3333, 0.3898], ["Ga", 0.3333, 0.6667, 0.3898], ["Ga", 0.3333, 0.1667, 0.3898], ["Ga", 0.5, 0.5, 0.3898], ["Ga", 0.6667, 0.8333, 0.3898], ["Ga", 0.5, 0.0, 0.3898], ["Ga", 0.6667, 0.3333, 0.3898], ["Ga", 0.8333, 0.6667, 0.3898], ["Ga", 0.8333, 0.1667, 0.3898], ["N", 0.1667, 0.6667, 0.3757], ["N", 0.3333, 1.0, 0.3757], ["N", 0.1667, 0.1667, 0.3757], ["N", 0.3333, 0.5, 0.3757], ["N", 0.5, 0.8333, 0.3757], ["N", 0.5, 0.3333, 0.3757], ["N", 0.6667, 0.6667, 0.3757], ["N", 0.8333, 1.0, 0.3757], ["N", 0.6667, 0.1667, 0.3757], ["N", 0.8333, 0.5, 0.3757], ["N", 0.0, 0.8333, 0.3757], ["N", 1.0, 0.3333, 0.3757], ["H", 0.3333, 1.0, 0.3532], ["H", 0.1667, 0.1667, 0.3532], ["H", 0.3333, 0.5, 0.3532], ["H", 0.5, 0.8333, 0.3532], ["H", 0.6667, 0.6667, 0.3532], ["H", 0.6667, 0.1667, 0.3532], ["H", 0.8333, 0.5, 0.3532], ["H", 0.0, 0.8333, 0.3532], ["H", 1.0, 0.3333, 0.3532], ["Ga", 0.0053, 0.5096, 0.9998], ["Ga", 0.1678, 0.84, 0.9974], ["Ga", 0.0011, 0.0054, 0.0011], ["Ga", 0.1671, 0.3399, 0.0008], ["Ga", 0.335, 0.6738, 0.0006], ["Ga", 0.3335, 0.1716, 0.0002], ["Ga", 0.4989, 0.5076, 0.0001], ["Ga", 0.6687, 0.8397, 0.0015], ["Ga", 0.499, 0.0054, 0.9998], ["Ga", 0.6682, 0.3396, 0.0017], ["Ga", 0.8307, 0.6674, 0.999], ["Ga", 0.8347, 0.1751, 0.002], ["N", 0.1706, 0.677, 0.0137], ["N", 0.333, 0.0054, 0.0137], ["N", 0.1678, 0.1719, 0.0141], ["N", 0.333, 0.5062, 0.0146], ["N", 0.5017, 0.8403, 0.0145], ["N", 0.4993, 0.3389, 0.0139], ["N", 0.6659, 0.6715, 0.0141], ["N", 0.8356, 0.0069, 0.0147], ["N", 0.6647, 0.1702, 0.0144], ["N", 0.8353, 0.5046, 0.0147], ["N", 0.0001, 0.8372, 0.0133], ["N", 0.0023, 0.3403, 0.0148], ["Ga", 0.1672, 0.6684, 0.0569], ["Ga", 0.3328, 0.0, 0.0569], ["Ga", 0.167, 0.1673, 0.0574], ["Ga", 0.3335, 0.5009, 0.0575], ["Ga", 0.5001, 0.8342, 0.0574], ["Ga", 0.4997, 0.334, 0.0573], ["Ga", 0.667, 0.667, 0.0572], ["Ga", 0.8339, 0.0008, 0.0577], ["Ga", 0.6659, 0.1667, 0.0576], ["Ga", 0.8342, 0.501, 0.0574], ["Ga", 0.0004, 0.8333, 0.0566], ["Ga", 0.0007, 0.3347, 0.0576], ["N", 0.0, 0.5, 0.0714], ["N", 0.1667, 0.8333, 0.0714], ["N", 0.0, 0.0, 0.0714], ["N", 0.1667, 0.3333, 0.0714], ["N", 0.3333, 0.6667, 0.0714], ["N", 0.3333, 0.1667, 0.0714], ["N", 0.5, 0.5, 0.0714], ["N", 0.6667, 0.8333, 0.0714], ["N", 0.5, 0.0, 0.0714], ["N", 0.6667, 0.3333, 0.0714], ["N", 0.8333, 0.6667, 0.0714], ["N", 0.8333, 0.1667, 0.0714], ["Ga", 0.0, 0.5, 0.1146], ["Ga", 0.1667, 0.8333, 0.1146], ["Ga", 0.0, 0.0, 0.1146], ["Ga", 0.1667, 0.3333, 0.1146], ["Ga", 0.3333, 0.6667, 0.1146], ["Ga", 0.3333, 0.1667, 0.1146], ["Ga", 0.5, 0.5, 0.1146], ["Ga", 0.6667, 0.8333, 0.1146], ["Ga", 0.5, 0.0, 0.1146], ["Ga", 0.6667, 0.3333, 0.1146], ["Ga", 0.8333, 0.6667, 0.1146], ["Ga", 0.8333, 0.1667, 0.1146], ["N", 0.1667, 0.6667, 0.1287], ["N", 0.3333, 1.0, 0.1287], ["N", 0.1667, 0.1667, 0.1287], ["N", 0.3333, 0.5, 0.1287], ["N", 0.5, 0.8333, 0.1287], ["N", 0.5, 0.3333, 0.1287], ["N", 0.6667, 0.6667, 0.1287], ["N", 0.8333, 1.0, 0.1287], ["N", 0.6667, 0.1667, 0.1287], ["N", 0.8333, 0.5, 0.1287], ["N", 0.0, 0.8333, 0.1287], ["N", 1.0, 0.3333, 0.1287], ["Ga", 0.1667, 0.6667, 0.1719], ["Ga", 0.3333, 1.0, 0.1719], ["Ga", 0.1667, 0.1667, 0.1719], ["Ga", 0.3333, 0.5, 0.1719], ["Ga", 0.5, 0.8333, 0.1719], ["Ga", 0.5, 0.3333, 0.1719], ["Ga", 0.6667, 0.6667, 0.1719], ["Ga", 0.8333, 1.0, 0.1719], ["Ga", 0.6667, 0.1667, 0.1719], ["Ga", 0.8333, 0.5, 0.1719], ["Ga", 0.0, 0.8333, 0.1719], ["Ga", 1.0, 0.3333, 0.1719], ["N", 0.0, 0.5, 0.186], ["N", 0.1667, 0.8333, 0.186], ["N", 0.0, 0.0, 0.186], ["N", 0.1667, 0.3333, 0.186], ["N", 0.3333, 0.6667, 0.186], ["N", 0.3333, 0.1667, 0.186], ["N", 0.5, 0.5, 0.186], ["N", 0.6667, 0.8333, 0.186], ["N", 0.5, 0.0, 0.186], ["N", 0.6667, 0.3333, 0.186], ["N", 0.8333, 0.6667, 0.186], ["N", 0.8333, 0.1667, 0.186], ["Ga", 0.0, 0.5, 0.2292], ["Ga", 0.1667, 0.8333, 0.2292], ["Ga", 0.0, 0.0, 0.2292], ["Ga", 0.1667, 0.3333, 0.2292], ["Ga", 0.3333, 0.6667, 0.2292], ["Ga", 0.3333, 0.1667, 0.2292], ["Ga", 0.5, 0.5, 0.2292], ["Ga", 0.6667, 0.8333, 0.2292], ["Ga", 0.5, 0.0, 0.2292], ["Ga", 0.6667, 0.3333, 0.2292], ["Ga", 0.8333, 0.6667, 0.2292], ["Ga", 0.8333, 0.1667, 0.2292], ["N", 0.1667, 0.6667, 0.2433], ["N", 0.3333, 1.0, 0.2433], ["N", 0.1667, 0.1667, 0.2433], ["N", 0.3333, 0.5, 0.2433], ["N", 0.5, 0.8333, 0.2433], ["N", 0.5, 0.3333, 0.2433], ["N", 0.6667, 0.6667, 0.2433], ["N", 0.8333, 1.0, 0.2433], ["N", 0.6667, 0.1667, 0.2433], ["N", 0.8333, 0.5, 0.2433], ["N", 0.0, 0.8333, 0.2433], ["N", 1.0, 0.3333, 0.2433], ["H", 0.3333, 1.0, 0.2658], ["H", 0.1667, 0.1667, 0.2658], ["H", 0.3333, 0.5, 0.2658], ["H", 0.5, 0.8333, 0.2658], ["H", 0.6667, 0.6667, 0.2658], ["H", 0.6667, 0.1667, 0.2658], ["H", 0.8333, 0.5, 0.2658], ["H", 0.0, 0.8333, 0.2658], ["H", 1.0, 0.3333, 0.2658], ["O", 0.8205, 0.185, 0.8637], ["Lu", 0.6468, 0.968, 0.6834], ["Lu", 0.4533, 0.6033, 0.8117], ["Lu", 0.1041, 0.4268, 0.7958], ["Lu", 0.2491, 0.7702, 0.6861], ["O", 0.4845, 0.9819, 0.6599], ["O", 0.9873, 0.9214, 0.7739], ["O", 0.716, 0.0403, 0.8121], ["O", 0.6738, 0.3628, 0.8331], ["O", 0.4849, 0.4997, 0.9592], ["O", 0.0322, 0.0248, 0.6618], ["Lu", 0.2873, 0.0219, 0.7493], ["O", 0.7605, 0.4531, 0.7113], ["O", 0.2458, 0.8535, 0.7797], ["Lu", 0.7215, 0.5613, 0.808], ["Hf", 0.1809, 0.1897, 0.8211], ["Hf", 0.7707, 0.2463, 0.8251], ["O", 0.2673, 0.6056, 0.7112], ["O", 0.5304, 0.8714, 0.7694], ["Lu", 0.0486, 0.8007, 0.7992], ["O", 0.1005, 0.5319, 0.7559], ["O", 0.8233, 0.6655, 0.9594], ["O", 0.677, 0.8761, 0.9608], ["O", 0.3346, 0.1811, 0.9578], ["O", 0.3369, 0.3401, 0.9114], ["Hf", 0.6855, 0.5572, 0.6891], ["O", 0.354, 0.9449, 0.714], ["O", 0.3622, 0.6858, 0.9597], ["O", 0.3758, 0.86, 0.904], ["O", 0.8084, 0.9967, 0.7502], ["O", 0.0041, 0.1995, 0.9135], ["Lu", 0.4803, 0.2237, 0.8052], ["O", 0.2872, 0.6477, 0.8015], ["Lu", 0.399, 0.3863, 0.7505], ["O", 0.0547, 0.9621, 0.8311], ["O", 0.3668, 0.2184, 0.7181], ["O", 0.9725, 0.4627, 0.6599], ["O", 0.4933, 0.0949, 0.7732], ["O", 0.5285, 0.79, 0.7117], ["O", 0.4959, 0.6981, 0.9043], ["Hf", 0.8343, 0.0358, 0.936], ["O", 0.6379, 0.4971, 0.9041], ["Lu", 0.4714, 0.1393, 0.6885], ["Hf", 0.9933, 0.9616, 0.8735], ["Hf", 0.122, 0.4002, 0.7195], ["O", 0.3538, 0.2139, 0.8414], ["O", 0.6847, 0.7312, 0.7941], ["O", 0.4914, 0.2107, 0.9067], ["Lu", 0.9859, 0.835, 0.6887], ["O", 0.1892, 0.739, 0.8547], ["O", 0.6669, 0.3445, 0.9603], ["Lu", 0.3266, 0.5144, 0.9317], ["Lu", 0.3386, 0.0139, 0.9274], ["O", 0.5793, 0.5562, 0.8472], ["O", 0.0111, 0.1634, 0.7951], ["Hf", 0.9359, 0.5478, 0.739], ["O", 0.6211, 0.793, 0.6589], ["O", 0.8342, 0.1889, 0.961], ["O", 0.5293, 0.5414, 0.7163], ["O", 0.9268, 0.4257, 0.8954], ["Hf", 0.1906, 0.1757, 0.6893], ["Lu", 0.6518, 0.9831, 0.8625], ["Hf", 0.4346, 0.6138, 0.6848], ["Lu", 0.523, 0.3456, 0.8689], ["O", 0.275, 0.1676, 0.7818], ["O", 0.4322, 0.5898, 0.7636], ["O", 0.4787, 0.9916, 0.9586], ["O", 0.3266, 0.1654, 0.6595], ["O", 0.805, 0.1562, 0.6598], ["O", 0.324, 0.6638, 0.6566], ["O", 0.0718, 0.1745, 0.8597], ["Lu", 0.9767, 0.818, 0.9355], ["O", 0.9282, 0.3672, 0.7195], ["O", 0.9875, 0.4095, 0.8362], ["O", 0.1818, 0.342, 0.9599], ["O", 0.6588, 0.1432, 0.7101], ["O", 0.8231, 0.2923, 0.7828], ["O", 0.1739, 0.3284, 0.7544], ["Lu", 0.8399, 0.9414, 0.8074], ["O", 0.0157, 0.5169, 0.96], ["O", 0.0582, 0.7087, 0.714], ["O", 0.8499, 0.8941, 0.91], ["O", 0.8326, 0.6703, 0.6586], ["Hf", 0.019, 0.3232, 0.8759], ["O", 0.9085, 0.6632, 0.8309], ["Lu", 0.6823, 0.6923, 0.8853], ["O", 0.1693, 0.8676, 0.957], ["Hf", 0.8117, 0.3198, 0.683], ["O", 0.479, 0.7849, 0.8436], ["O", 0.7915, 0.8908, 0.8551], ["O", 0.5196, 0.5134, 0.6594], ["Hf", 0.0181, 0.0939, 0.7518], ["O", 0.1108, 0.0139, 0.7207], ["Hf", 0.326, 0.7081, 0.8743], ["Lu", 0.9818, 0.6054, 0.8662], ["O", 0.9434, 0.755, 0.8878], ["O", 0.2587, 0.3876, 0.6886], ["O", 0.2106, 0.5084, 0.8881], ["Hf", 0.1728, 0.1902, 0.9333], ["O", 0.6481, 0.3236, 0.6611], ["O", 0.2622, 0.3974, 0.8173], ["O", 0.5453, 0.0896, 0.8363], ["O", 0.0268, 0.1876, 0.7102], ["Hf", 0.5088, 0.8502, 0.9361], ["Lu", 0.8524, 0.3691, 0.9388], ["Lu", 0.6834, 0.099, 0.7582], ["O", 0.1476, 0.0237, 0.9069], ["Hf", 0.5259, 0.3654, 0.9365], ["O", 0.7899, 0.7338, 0.7129], ["Lu", 0.6448, 0.7529, 0.7464], ["Lu", 0.4376, 0.905, 0.8068], ["O", 0.142, 0.8321, 0.6583], ["Lu", 0.3261, 0.709, 0.755], ["O", 0.8862, 0.6199, 0.7733], ["O", 0.0005, 0.0221, 0.959], ["O", 0.6711, 0.0008, 0.9103], ["O", 0.5414, 0.4148, 0.7836]]}, "structure_after_r2scan": {"lattice_angstrom": [[9.567, 5.524, 0.0], [-9.567, 5.524, 0.0], [0.0, 0.0, 45.324]], "sites_fractional": [["Ga", 0.9962, 0.495, 0.6207], ["Ga", 0.1618, 0.8298, 0.6188], ["Ga", 0.0003, 0.9971, 0.6213], ["Ga", 0.1669, 0.3323, 0.6126], ["Ga", 0.3318, 0.6659, 0.617], ["Ga", 0.3333, 0.1614, 0.6191], ["Ga", 0.504, 0.4966, 0.6186], ["Ga", 0.6593, 0.8203, 0.6193], ["Ga", 0.4964, 0.9931, 0.6191], ["Ga", 0.6629, 0.3289, 0.6203], ["Ga", 0.8327, 0.6633, 0.6183], ["Ga", 0.8288, 0.1591, 0.6195], ["N", 0.1611, 0.6607, 0.6049], ["N", 0.3311, 0.995, 0.6047], ["N", 0.1664, 0.1642, 0.6052], ["N", 0.3356, 0.4978, 0.6046], ["N", 0.4991, 0.8305, 0.6037], ["N", 0.4984, 0.3282, 0.6049], ["N", 0.6665, 0.6616, 0.6036], ["N", 0.8308, 0.9927, 0.6065], ["N", 0.6639, 0.1632, 0.6054], ["N", 0.8302, 0.494, 0.6052], ["N", 0.9975, 0.8326, 0.6046], ["N", 0.997, 0.3274, 0.6051], ["Ga", 0.1652, 0.6659, 0.562], ["Ga", 0.3333, 0.999, 0.562], ["Ga", 0.1665, 0.1645, 0.5614], ["Ga", 0.3354, 0.5012, 0.561], ["Ga", 0.5007, 0.834, 0.5614], ["Ga", 0.5004, 0.3327, 0.562], ["Ga", 0.6673, 0.6667, 0.5614], ["Ga", 0.8331, 0.9986, 0.5628], ["Ga", 0.6658, 0.1665, 0.5623], ["Ga", 0.8326, 0.4991, 0.5623], ["Ga", 0.9995, 0.8333, 0.562], ["Ga", 0.9979, 0.3329, 0.5615], ["N", 0.0, 0.5, 0.5476], ["N", 0.1667, 0.8333, 0.5476], ["N", 0.0, 0.0, 0.5476], ["N", 0.1667, 0.3333, 0.5476], ["N", 0.3333, 0.6667, 0.5476], ["N", 0.3333, 0.1667, 0.5476], ["N", 0.5, 0.5, 0.5476], ["N", 0.6667, 0.8333, 0.5476], ["N", 0.5, 0.0, 0.5476], ["N", 0.6667, 0.3333, 0.5476], ["N", 0.8333, 0.6667, 0.5476], ["N", 0.8333, 0.1667, 0.5476], ["Ga", 0.0, 0.5, 0.5044], ["Ga", 0.1667, 0.8333, 0.5044], ["Ga", 0.0, 0.0, 0.5044], ["Ga", 0.1667, 0.3333, 0.5044], ["Ga", 0.3333, 0.6667, 0.5044], ["Ga", 0.3333, 0.1667, 0.5044], ["Ga", 0.5, 0.5, 0.5044], ["Ga", 0.6667, 0.8333, 0.5044], ["Ga", 0.5, 0.0, 0.5044], ["Ga", 0.6667, 0.3333, 0.5044], ["Ga", 0.8333, 0.6667, 0.5044], ["Ga", 0.8333, 0.1667, 0.5044], ["N", 0.1667, 0.6667, 0.4903], ["N", 0.3333, 1.0, 0.4903], ["N", 0.1667, 0.1667, 0.4903], ["N", 0.3333, 0.5, 0.4903], ["N", 0.5, 0.8333, 0.4903], ["N", 0.5, 0.3333, 0.4903], ["N", 0.6667, 0.6667, 0.4903], ["N", 0.8333, 1.0, 0.4903], ["N", 0.6667, 0.1667, 0.4903], ["N", 0.8333, 0.5, 0.4903], ["N", 0.0, 0.8333, 0.4903], ["N", 1.0, 0.3333, 0.4903], ["Ga", 0.1667, 0.6667, 0.4471], ["Ga", 0.3333, 1.0, 0.4471], ["Ga", 0.1667, 0.1667, 0.4471], ["Ga", 0.3333, 0.5, 0.4471], ["Ga", 0.5, 0.8333, 0.4471], ["Ga", 0.5, 0.3333, 0.4471], ["Ga", 0.6667, 0.6667, 0.4471], ["Ga", 0.8333, 1.0, 0.4471], ["Ga", 0.6667, 0.1667, 0.4471], ["Ga", 0.8333, 0.5, 0.4471], ["Ga", 0.0, 0.8333, 0.4471], ["Ga", 1.0, 0.3333, 0.4471], ["N", 0.0, 0.5, 0.433], ["N", 0.1667, 0.8333, 0.433], ["N", 0.0, 0.0, 0.433], ["N", 0.1667, 0.3333, 0.433], ["N", 0.3333, 0.6667, 0.433], ["N", 0.3333, 0.1667, 0.433], ["N", 0.5, 0.5, 0.433], ["N", 0.6667, 0.8333, 0.433], ["N", 0.5, 0.0, 0.433], ["N", 0.6667, 0.3333, 0.433], ["N", 0.8333, 0.6667, 0.433], ["N", 0.8333, 0.1667, 0.433], ["Ga", 0.0, 0.5, 0.3898], ["Ga", 0.1667, 0.8333, 0.3898], ["Ga", 0.0, 0.0, 0.3898], ["Ga", 0.1667, 0.3333, 0.3898], ["Ga", 0.3333, 0.6667, 0.3898], ["Ga", 0.3333, 0.1667, 0.3898], ["Ga", 0.5, 0.5, 0.3898], ["Ga", 0.6667, 0.8333, 0.3898], ["Ga", 0.5, 0.0, 0.3898], ["Ga", 0.6667, 0.3333, 0.3898], ["Ga", 0.8333, 0.6667, 0.3898], ["Ga", 0.8333, 0.1667, 0.3898], ["N", 0.1667, 0.6667, 0.3757], ["N", 0.3333, 1.0, 0.3757], ["N", 0.1667, 0.1667, 0.3757], ["N", 0.3333, 0.5, 0.3757], ["N", 0.5, 0.8333, 0.3757], ["N", 0.5, 0.3333, 0.3757], ["N", 0.6667, 0.6667, 0.3757], ["N", 0.8333, 1.0, 0.3757], ["N", 0.6667, 0.1667, 0.3757], ["N", 0.8333, 0.5, 0.3757], ["N", 0.0, 0.8333, 0.3757], ["N", 1.0, 0.3333, 0.3757], ["H", 0.3333, 1.0, 0.3532], ["H", 0.1667, 0.1667, 0.3532], ["H", 0.3333, 0.5, 0.3532], ["H", 0.5, 0.8333, 0.3532], ["H", 0.6667, 0.6667, 0.3532], ["H", 0.6667, 0.1667, 0.3532], ["H", 0.8333, 0.5, 0.3532], ["H", 0.0, 0.8333, 0.3532], ["H", 1.0, 0.3333, 0.3532], ["Ga", 0.0046, 0.5068, 0.9996], ["Ga", 0.1703, 0.8394, 0.9981], ["Ga", 0.0022, 0.0035, 0.001], ["Ga", 0.1676, 0.3381, 0.0009], ["Ga", 0.3364, 0.6724, 0.0007], ["Ga", 0.3358, 0.1706, 0.0002], ["Ga", 0.4999, 0.506, 0.0001], ["Ga", 0.6701, 0.8383, 0.0014], ["Ga", 0.501, 0.0042, 0.9996], ["Ga", 0.67, 0.3389, 0.0013], ["Ga", 0.8322, 0.666, 0.9993], ["Ga", 0.8357, 0.1727, 0.0008], ["N", 0.171, 0.6744, 0.0136], ["N", 0.3358, 0.0049, 0.0139], ["N", 0.1694, 0.1703, 0.0141], ["N", 0.3339, 0.5047, 0.0147], ["N", 0.5033, 0.8393, 0.0145], ["N", 0.5014, 0.3382, 0.014], ["N", 0.6671, 0.6705, 0.0142], ["N", 0.837, 0.0058, 0.0145], ["N", 0.667, 0.1695, 0.014], ["N", 0.8363, 0.5031, 0.0148], ["N", 0.0018, 0.8362, 0.0136], ["N", 0.002, 0.3377, 0.0146], ["Ga", 0.167, 0.6679, 0.0568], ["Ga", 0.3333, 0.0001, 0.0569], ["Ga", 0.1672, 0.1671, 0.0573], ["Ga", 0.3335, 0.5007, 0.0574], ["Ga", 0.5003, 0.8342, 0.0573], ["Ga", 0.5001, 0.334, 0.0571], ["Ga", 0.667, 0.667, 0.0571], ["Ga", 0.834, 0.001, 0.0575], ["Ga", 0.6663, 0.1667, 0.0572], ["Ga", 0.8341, 0.5007, 0.0573], ["Ga", 0.0004, 0.8332, 0.0567], ["Ga", 0.0003, 0.3342, 0.0573], ["N", 0.0, 0.5, 0.0714], ["N", 0.1667, 0.8333, 0.0714], ["N", 0.0, 0.0, 0.0714], ["N", 0.1667, 0.3333, 0.0714], ["N", 0.3333, 0.6667, 0.0714], ["N", 0.3333, 0.1667, 0.0714], ["N", 0.5, 0.5, 0.0714], ["N", 0.6667, 0.8333, 0.0714], ["N", 0.5, 0.0, 0.0714], ["N", 0.6667, 0.3333, 0.0714], ["N", 0.8333, 0.6667, 0.0714], ["N", 0.8333, 0.1667, 0.0714], ["Ga", 0.0, 0.5, 0.1146], ["Ga", 0.1667, 0.8333, 0.1146], ["Ga", 0.0, 0.0, 0.1146], ["Ga", 0.1667, 0.3333, 0.1146], ["Ga", 0.3333, 0.6667, 0.1146], ["Ga", 0.3333, 0.1667, 0.1146], ["Ga", 0.5, 0.5, 0.1146], ["Ga", 0.6667, 0.8333, 0.1146], ["Ga", 0.5, 0.0, 0.1146], ["Ga", 0.6667, 0.3333, 0.1146], ["Ga", 0.8333, 0.6667, 0.1146], ["Ga", 0.8333, 0.1667, 0.1146], ["N", 0.1667, 0.6667, 0.1287], ["N", 0.3333, 1.0, 0.1287], ["N", 0.1667, 0.1667, 0.1287], ["N", 0.3333, 0.5, 0.1287], ["N", 0.5, 0.8333, 0.1287], ["N", 0.5, 0.3333, 0.1287], ["N", 0.6667, 0.6667, 0.1287], ["N", 0.8333, 1.0, 0.1287], ["N", 0.6667, 0.1667, 0.1287], ["N", 0.8333, 0.5, 0.1287], ["N", 0.0, 0.8333, 0.1287], ["N", 1.0, 0.3333, 0.1287], ["Ga", 0.1667, 0.6667, 0.1719], ["Ga", 0.3333, 1.0, 0.1719], ["Ga", 0.1667, 0.1667, 0.1719], ["Ga", 0.3333, 0.5, 0.1719], ["Ga", 0.5, 0.8333, 0.1719], ["Ga", 0.5, 0.3333, 0.1719], ["Ga", 0.6667, 0.6667, 0.1719], ["Ga", 0.8333, 1.0, 0.1719], ["Ga", 0.6667, 0.1667, 0.1719], ["Ga", 0.8333, 0.5, 0.1719], ["Ga", 0.0, 0.8333, 0.1719], ["Ga", 1.0, 0.3333, 0.1719], ["N", 0.0, 0.5, 0.186], ["N", 0.1667, 0.8333, 0.186], ["N", 0.0, 0.0, 0.186], ["N", 0.1667, 0.3333, 0.186], ["N", 0.3333, 0.6667, 0.186], ["N", 0.3333, 0.1667, 0.186], ["N", 0.5, 0.5, 0.186], ["N", 0.6667, 0.8333, 0.186], ["N", 0.5, 0.0, 0.186], ["N", 0.6667, 0.3333, 0.186], ["N", 0.8333, 0.6667, 0.186], ["N", 0.8333, 0.1667, 0.186], ["Ga", 0.0, 0.5, 0.2292], ["Ga", 0.1667, 0.8333, 0.2292], ["Ga", 0.0, 0.0, 0.2292], ["Ga", 0.1667, 0.3333, 0.2292], ["Ga", 0.3333, 0.6667, 0.2292], ["Ga", 0.3333, 0.1667, 0.2292], ["Ga", 0.5, 0.5, 0.2292], ["Ga", 0.6667, 0.8333, 0.2292], ["Ga", 0.5, 0.0, 0.2292], ["Ga", 0.6667, 0.3333, 0.2292], ["Ga", 0.8333, 0.6667, 0.2292], ["Ga", 0.8333, 0.1667, 0.2292], ["N", 0.1667, 0.6667, 0.2433], ["N", 0.3333, 1.0, 0.2433], ["N", 0.1667, 0.1667, 0.2433], ["N", 0.3333, 0.5, 0.2433], ["N", 0.5, 0.8333, 0.2433], ["N", 0.5, 0.3333, 0.2433], ["N", 0.6667, 0.6667, 0.2433], ["N", 0.8333, 1.0, 0.2433], ["N", 0.6667, 0.1667, 0.2433], ["N", 0.8333, 0.5, 0.2433], ["N", 0.0, 0.8333, 0.2433], ["N", 1.0, 0.3333, 0.2433], ["H", 0.3333, 1.0, 0.2658], ["H", 0.1667, 0.1667, 0.2658], ["H", 0.3333, 0.5, 0.2658], ["H", 0.5, 0.8333, 0.2658], ["H", 0.6667, 0.6667, 0.2658], ["H", 0.6667, 0.1667, 0.2658], ["H", 0.8333, 0.5, 0.2658], ["H", 0.0, 0.8333, 0.2658], ["H", 1.0, 0.3333, 0.2658], ["O", 0.8274, 0.1836, 0.8658], ["Lu", 0.6468, 0.9589, 0.6838], ["Lu", 0.4756, 0.6007, 0.8115], ["Lu", 0.136, 0.4162, 0.7953], ["Lu", 0.2467, 0.7551, 0.6868], ["O", 0.4877, 0.9763, 0.6599], ["O", 0.0255, 0.9189, 0.7732], ["O", 0.7597, 0.0484, 0.8132], ["O", 0.6853, 0.349, 0.8343], ["O", 0.4855, 0.4969, 0.9595], ["O", 0.0331, 0.0134, 0.6614], ["Lu", 0.2738, 0.9947, 0.7504], ["O", 0.768, 0.4426, 0.7125], ["O", 0.2415, 0.8212, 0.7784], ["Lu", 0.7345, 0.5451, 0.8083], ["Hf", 0.2029, 0.179, 0.8213], ["Hf", 0.7912, 0.2433, 0.8242], ["O", 0.2763, 0.5943, 0.7112], ["O", 0.5376, 0.8505, 0.7748], ["Lu", 0.0587, 0.7827, 0.801], ["O", 0.1101, 0.5151, 0.756], ["O", 0.8277, 0.663, 0.9599], ["O", 0.6804, 0.8718, 0.9607], ["O", 0.3395, 0.1789, 0.9582], ["O", 0.3394, 0.3393, 0.9124], ["Hf", 0.6865, 0.5381, 0.6888], ["O", 0.354, 0.9307, 0.7142], ["O", 0.3661, 0.6831, 0.9601], ["O", 0.3738, 0.851, 0.9046], ["O", 0.8185, 0.9784, 0.7534], ["O", 0.0082, 0.19, 0.9131], ["Lu", 0.5011, 0.2081, 0.803], ["O", 0.2998, 0.6313, 0.8021], ["Lu", 0.4102, 0.3701, 0.7513], ["O", 0.0691, 0.9509, 0.8316], ["O", 0.3653, 0.2049, 0.7179], ["O", 0.9699, 0.4542, 0.6599], ["O", 0.4802, 0.0585, 0.7723], ["O", 0.5369, 0.7815, 0.7136], ["O", 0.493, 0.6867, 0.905], ["Hf", 0.8377, 0.025, 0.9346], ["O", 0.6459, 0.4976, 0.904], ["Lu", 0.4721, 0.1266, 0.6901], ["Hf", 0.0063, 0.9525, 0.8736], ["Hf", 0.1303, 0.3881, 0.7191], ["O", 0.3748, 0.1986, 0.8406], ["O", 0.7052, 0.7196, 0.7941], ["O", 0.4988, 0.2096, 0.9072], ["Lu", 0.9866, 0.8216, 0.6888], ["O", 0.2187, 0.7444, 0.8495], ["O", 0.6684, 0.3423, 0.9601], ["Lu", 0.3227, 0.5094, 0.9322], ["Lu", 0.3439, 0.0122, 0.9271], ["O", 0.5898, 0.5464, 0.8469], ["O", 0.0346, 0.1558, 0.7947], ["Hf", 0.9437, 0.533, 0.7401], ["O", 0.621, 0.7856, 0.6588], ["O", 0.8339, 0.1785, 0.9597], ["O", 0.5307, 0.5247, 0.7153], ["O", 0.9373, 0.422, 0.8945], ["Hf", 0.1944, 0.1647, 0.6885], ["Lu", 0.6691, 0.9788, 0.8594], ["Hf", 0.442, 0.6062, 0.6847], ["Lu", 0.5403, 0.3393, 0.8678], ["O", 0.2963, 0.1609, 0.7817], ["O", 0.4458, 0.5763, 0.7638], ["O", 0.4855, 0.9898, 0.9584], ["O", 0.3318, 0.1543, 0.6594], ["O", 0.8056, 0.1474, 0.66], ["O", 0.3275, 0.6555, 0.6569], ["O", 0.0871, 0.1674, 0.8594], ["Lu", 0.9855, 0.8123, 0.936], ["O", 0.9378, 0.3569, 0.7189], ["O", 0.004, 0.3887, 0.8334], ["O", 0.181, 0.3371, 0.9604], ["O", 0.6613, 0.1316, 0.7111], ["O", 0.7867, 0.2734, 0.7811], ["O", 0.1872, 0.3168, 0.7536], ["Lu", 0.8605, 0.9325, 0.8069], ["O", 0.0095, 0.5048, 0.9599], ["O", 0.0596, 0.6935, 0.7144], ["O", 0.8562, 0.8792, 0.9096], ["O", 0.8316, 0.6597, 0.6586], ["Hf", 0.0267, 0.3115, 0.8752], ["O", 0.9184, 0.6446, 0.8333], ["Lu", 0.6748, 0.6855, 0.8847], ["O", 0.1772, 0.8671, 0.9579], ["Hf", 0.8144, 0.3106, 0.6839], ["O", 0.4953, 0.7714, 0.8447], ["O", 0.8065, 0.8798, 0.8546], ["O", 0.5235, 0.5062, 0.6588], ["Hf", 0.0283, 0.0829, 0.7515], ["O", 0.1124, 0.9996, 0.7192], ["Hf", 0.3406, 0.7051, 0.8745], ["Lu", 0.0123, 0.6097, 0.8676], ["O", 0.9894, 0.7634, 0.8892], ["O", 0.2562, 0.3746, 0.6857], ["O", 0.2116, 0.5085, 0.8874], ["Hf", 0.1772, 0.1859, 0.9339], ["O", 0.6515, 0.3226, 0.6624], ["O", 0.2924, 0.3875, 0.8166], ["O", 0.5589, 0.0683, 0.8338], ["O", 0.0314, 0.1752, 0.7108], ["Hf", 0.5123, 0.8466, 0.9361], ["Lu", 0.8499, 0.3588, 0.9371], ["Lu", 0.6756, 0.0726, 0.7598], ["O", 0.1591, 0.025, 0.9078], ["Hf", 0.5291, 0.3665, 0.936], ["O", 0.7925, 0.7167, 0.7131], ["Lu", 0.6564, 0.7374, 0.7468], ["Lu", 0.4163, 0.8727, 0.8091], ["O", 0.1421, 0.8186, 0.6585], ["Lu", 0.3405, 0.6972, 0.7545], ["O", 0.9008, 0.6081, 0.7749], ["O", 0.003, 0.0159, 0.9591], ["O", 0.6739, 0.9825, 0.9085], ["O", 0.5652, 0.4013, 0.7816]]}, "definitions": "The barrier for holes is the channel's valence edge less the insulator's, and that for electrons is the insulator's conduction edge less the channel's. By our own rule, the glass's valence edge passes over one filled level for every 20 anions, which in oxides usually puts it 0.2 to 0.7 eV under the highest, and with nitrogen can put it further. Its conduction edge passes over up to as many empty levels that are spread over fewer than ten atoms.", "run_times": ["r²SCAN and HSE06 on the channel's crystal (4 atoms): 11 s on 16 vCPUs (Intel Xeon).", "melt, quench and vibrations of the glass with PET-MAD, 6 runs (100 atoms): 802 to 2,459 s each on 4 vCPUs (AMD EPYC, Intel Xeon).", "r²SCAN relaxation of the glass in the DFT code, 6 runs (100 atoms): 133 to 965 s each on 16 vCPUs (AMD EPYC, Intel Xeon).", "levels of the glass in the DFT code, once with HSE06 and twice with dielectric-dependent PBE0, 6 runs (100 atoms): 491 to 914 s each on 16 vCPUs (AMD EPYC).", "melt and quench of the insulator on the channel with PET-MAD, 10 runs (285 atoms): 1,176 to 3,725 s each on 16 vCPUs (AMD EPYC, Intel Xeon).", "r²SCAN relaxation of the stack in the DFT code, 10 runs (375 atoms): 430 to 641 s each on 16 vCPUs (AMD EPYC, Intel Xeon)."]}